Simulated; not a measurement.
{"title": "Selective deposition: Ru(EtCp)₂ [bis(ethylcyclopentadienyl)ruthenium] on a layer of the inhibitor ethanedithiol [1,2-ethanedithiol] on bare TiN(100)", "layer": {"each_molecule_binds_by": "ethanedithiol → C₂H₅S₂* + ½ H₂", "molecules_in_the_full_cell": 6, "molecules_per_nm2": 3.4, "note": "The layer is taken as given here, whether or not it would form and last at a process's temperature."}, "notation": "A star marks what is bound to the surface, and an inhibitor's group is written as its formula in square brackets.", "series": [{"series": "Selective deposition: Ru(EtCp)₂ [bis(ethylcyclopentadienyl)ruthenium] on a layer of ethanedithiol [1,2-ethanedithiol] on each surface", "what_changes": "the surface"}, {"series": "Selective deposition: each precursor on a layer of ethanedithiol [1,2-ethanedithiol] on bare TiN(100)", "what_changes": "the precursor"}, {"series": "Selective deposition: Ru(EtCp)₂ [bis(ethylcyclopentadienyl)ruthenium] on a layer of each inhibitor on bare TiN(100)", "what_changes": "the inhibitor"}], "method": {"slab": "The slab was cut from the bulk crystal, with 4 atomic layers. The lowest 2 are held at the bulk's places. Its pattern was then repeated in a wider cell. Learned potentials proposed the layer's packing. For this record DFT relaxed all but the 80 held atoms of the slab's 214 (Ti₈₀C₁₂H₃₀N₈₀S₁₂), in a periodic cell of 13.36 by 13.36 Å at 90° (1.78 nm²) that is 30 Å high. Those atoms and that height are the full layer's.", "dft": "Plane-wave PAW DFT, with a cutoff of 510 eV (around which the plane waves fade out), a 2×2 mesh of k-points shifted from Γ by 0.5 and 0.5 of a step, Gaussian smearing of 0.2 eV and a dipole correction. Each gas is one molecule in a box, at the same cutoff. Structures were converged on r²SCAN+rVV10's own forces, to 0.05 eV/Å, or at worst 0.1, unless a doubt says otherwise, by our optimiser, in which a learned potential only chooses the next point. Each energy is then a single point with a search for lower electronic states, magnetic ones included. The values in optB88-vdW and rev-vdW-DF2 are such single points on r²SCAN+rVV10's structures, and not those methods' own minima or saddles.", "search": "The structures were proposed by the potential PET-MAD (PET-MAD-S 1.6, learned from r²SCAN without spin), with D3(BJ) added. For binding, the whole precursor was dropped on the layer from up to 22 starts, and the lowest were briefly annealed with the layer. A reaction's own start counts as bound too, unless the potential's way in to it has a hump that would hinder it. A lower start behind such a hump is noted, or listed as a reaction if it binds by over 1.8 eV. Each search's energies count from the lowest, in DFT, of a few forms of the layer alone, among them any lower one that it had itself made. These reactions were searched, unless a note says otherwise: the sort that is fastest on the clean face and up to two others, at the roomiest places that the layer leaves, and the likeliest of a few sorts of attack on the inhibitor. For each, the precursor was lowered into the layer from up to 22 starts, held with its bonds half made, and annealed. The lowest structures were climbed to saddles, or scanned along those bonds. Where the top was low, the precursor was also drawn back out by stages, to look for a higher point on its way in. DFT then converged the best path's top and its products, but didn't follow the path between them. A saddle has a negative curvature in DFT along the reacting bonds, and may have soft unstable motions besides. Where none was reached, the top is a structure that springs held, without the springs' energy, which can lie above or below the true saddle. Where the way in has a top too, the values are for the one whose free energy at 500 K is estimated to be higher, and each rate takes whichever is higher by its own method and temperature. A second learned potential also annealed some of the best structures, and its structure is used where DFT found that clearly lower. A lower pose or path, or another reaction altogether, may exist.", "states": "All of these are r²SCAN+rVV10's, unless a key names another method. An atom's number is its place in the cell, and a bonded neighbour is any atom within about 1.3 times the sum of the covalent radii, which at a saddle can be a mere contact. Energies count from the surface before the step, with any arriving gas far away. The dipole is the whole cell's, and is positive where its positive end is on top. The room above a site is the mean distance to the inhibitors' nearest heavy atom from points 1.5, 3 and 4.5 Å above it, each counted up to 6 Å. Positions are those of the precursor and the atoms that hold it, with the vacuum along +z.", "rates": "Rates are by transition-state theory, from each named method's energies on r²SCAN+rVV10's structures, with a value for each temperature. The spread is the range of the methods' logarithms. rev-vdW-DF2 and optB88-vdW are close kin, so their agreement shows little. Gases are ideal, with their translation, rigid rotation, symmetry number and spin. Estimated vibrations come from a rule of ours, which turns a gas's rigid motions into soft vibrations and is fitted to calculated ones, so their prefactors are only typical ones. On 919 calculated states, most of them outside that fit, it misses the free energy's thermal part by 12% on average (about 13-fold in a rate at 280 °C), and by far more with bulky ligands, so it's shifted to match a like calculated state where there is one. For a bulky precursor that is bonded or reacting on an insulator's layer, that shift instead comes from fits of ours to how tightly its structure is held, made on about 4,000 calculated states. With each face left out in turn, they miss those states' thermal part by 5% on average (about threefold in a rate at 250 °C). They're less sure in the most crowded states, and at a top that is no saddle. On a conductor's layer the same fits are used, and are less sure, since they were made on insulators. They're corrected there by half of their mean miss on the clean face, for that precursor or else for others. Every site is taken to cover 0.2 nm², to match the calculated one, to ignore its neighbours and to trap each molecule that strikes it while it's empty. Desorption follows from that by detailed balance. “At once” marks a constant over kT/h, about 10¹³ s⁻¹, where this theory fails and no spread is given. A reaction's rate is how fast an unreacted site is converted for good, if that were its only reaction. A product can fall back until its by-product leaves, or until a further step uses it up, which is assumed to take a second. Only the time that a site spends unreacted is counted, so a rate can exceed that step's. The rate includes the wait for a molecule, so it can't exceed the collisions, and methods that all reach that limit may still differ on the barrier. Tunnelling, other conformers and a weakly bound molecule's free gliding are left out, so the spread isn't the whole error. These are single steps on an ideal face, and not rates of growth."}, "known_errors": ["This method's transition states missed our check against measurements: r²SCAN+rVV10 put 18 of 19, mostly of small molecules on silicon and metals, lower against the gas than experiments do, and was off by 0.38 eV on average (76% of their mean size, or 3.7 decades in a rate at 250 °C), and rev-vdW-DF2 by 0.30 eV (59%). A second check judged r²SCAN+rVV10's mean errors by pass marks that we fixed beforehand. Its measurements are mostly of small molecules, and its desorptions mostly of weakly bound ones, near 200 K. The 55 free-energy barriers to desorption from metals were 22% off, mostly too high, which passes, but is no better than guessing one value for all (rev-vdW-DF2 was 30% off, mostly too low, and misses). Without Au and Ag r²SCAN+rVV10's error is 32%, which would miss. The 31 on bare oxides and graphite were 18% off, which passes (rev-vdW-DF2 was 29% off, and misses). The 20 prefactors of desorption were 1.5 decades off, mostly too high, which only just passes, but is no better than guessing one value for all. The 16 free-energy barriers to a first reaction on metals were 26% off, mostly too low, which misses (rev-vdW-DF2 was 26% off, mostly too low, and misses). The 14 free-energy barriers to a layer's decomposition on metals were 51% off, mostly too high, which misses, and is no better than guessing one value for all (rev-vdW-DF2 was 50% off, and misses). The worst was four times too high, in a perfect layer that left its fragments no free site, and 3 more layers gave no value. The 10 chances that a precursor reacts at a collision were 4.2 decades off, too high in 8, which misses, and is no better than guessing one value for all (rev-vdW-DF2 was 4.0 decades off, too high in 8, and misses). About half of those references are our estimates from the dose that saturates a face, whereas the calculation is for its best site. The 12 chances that H₂ or CH₄ reacts at a collision with a metal were 1.6 decades off, too high in 12, which passes (rev-vdW-DF2 was 1.0 decades off, too high in 10, and passes). The 43 full layers' densities were 27% off, which misses. On metals the outcome was right for 42 of 43 molecules that react on heating, and 18 of 27 that leave whole, which misses. Another 5 of its slowest cases hadn't ended. No rate was checked for a precursor of Mo, Ru or Hf, on a native oxide, or for any precursor on a layer.", "The layer is one packing in a small periodic cell, on an ideal slab, and a missing molecule repeats in every cell. A real layer has a range of gaps, and boundaries and dirt, and can spread aside to make room. A co-reactant can also change it, as by hydrolysing a silane's remaining ligands. So these numbers don't say whether a real film grows. No barrier in a layer has been checked against a measurement.", "Forty cases on layers were searched again, from another seed and with twice the effort. In r²SCAN+rVV10, 76 bound states moved by 0.06 eV on average (5% of the binding), and three were lower by 0.2 to 0.9 eV. 126 reactions' tops moved by 0.15 eV (13% of their mean distance from the gas's level): 12 were lower by 0.2 to 1.3 eV, and 14 higher by 0.2 to 1.0. So the fastest rate at 250 °C moved over a hundredfold on 17 of 75 faces. Both searches share their potentials and their rules for sites, and can miss the same path.", "Outside the rates, energies are electronic ones, extrapolated to no smearing, with no zero-point, thermal or entropy terms and no spin–orbit coupling. They hold for this slab and coverage, and the slab's size wasn't varied for this case.", "These are calculated steps on ideal slabs, and no forecast of whether or where a film grows, even where the methods agree. A rule that we built on such steps called 22 of 50 published cases of selective deposition rightly (44%), where always saying “no selectivity” gets 25."], "on_the_full_layer": {"the_layer_alone": {"room_above_the_roomiest_site_Å": 2.5, "work_function_eV": 3.18, "dipole_e_Å": -0.68}, "binding": {"value": {"quantity": "adsorption energy of the whole precursor, which is negative where it binds", "eV": {"r²SCAN+rVV10": -0.87, "optB88-vdW": -1.06, "rev-vdW-DF2": -0.79}, "agreement": "The slab's 3 methods with dispersion agree on the sign, and span 0.27 eV, or 31% of r²SCAN+rVV10's value."}, "held_by": "no bond or hydrogen bond, going by distances", "shortest_distances_Å": {"its H to an inhibitor's S": 2.56}, "height_of_its_Ru_above_the_undisturbed_layer's_highest_heavy_atom_Å": 3.4, "bader_charge_of_the_bound_molecule_e": -0.02, "notes_on_the_results": {"doubts": ["The search met a form of the layer that lies 0.44 eV below the one that it was given, and its energies count from that."]}}, "reactions": [{"sort": "scission of one of its C–H bonds on the face's metal atoms", "equation": "Ru(EtCp)₂ → C₁₄H₁₇Ru* + H*, by C–H scission, on the face's metal atoms", "outcome": "Its products didn't keep their bonds as DFT relaxed them."}, {"sort": "an attack at the inhibitor's own S–H", "equation": "[C₂H₄S₂]H* + Ru(EtCp)₂ → [C₂H₄S₂]Ru(EtCp)* + EtCpH"}], "not_searched": ["The clean face's reaction Ru(EtCp)₂ → Ru(EtCp)* + EtCp* wasn't searched here.", "The clean face's reaction Ru(EtCp)₂ → C₁₄H₁₇Ru* + H*, by C–H scission, with the H going to the face's N wasn't searched here."], "rates": {"celsius": [150, 250, 350], "gas_pressure_Pa": 10, "log10_collisions_with_a_site_per_second": [4.2, 4.1, 4.1], "the_whole_molecule": {"vibrations": "estimated", "entropy_of_adsorption_J_per_mol_K_at_250_C_and_1_bar": -198, "desorption": {"log10_prefactor_per_second_at_250_C": 18.2, "arrhenius_activation_energy_eV_at_250_C": {"r²SCAN+rVV10": 0.76, "rev-vdW-DF2": 0.68, "optB88-vdW": 0.95}, "log10_rate_constant_per_second": {"r²SCAN+rVV10": [9.2, 11.0, 12.1], "rev-vdW-DF2": [10.2, 11.7, 12.8], "optB88-vdW": [6.9, 9.1, 10.5], "spread": [3.3, 2.6, 2.3]}}, "log10_share_of_sites_taken_if_it_did_not_react": {"r²SCAN+rVV10": [-5.0, -6.8, -8.0], "rev-vdW-DF2": [-6.0, -7.6, -8.7], "optB88-vdW": [-2.7, -5.0, -6.4], "spread": [3.3, 2.6, 2.3]}}, "reactions": [{"equation": "[C₂H₄S₂]H* + Ru(EtCp)₂ → [C₂H₄S₂]Ru(EtCp)* + EtCpH, where the inhibitor's group is in square brackets", "vibrations": "estimated", "over_its_transition_state_from_the_bound_molecule": {"log10_prefactor_per_second_at_250_C": 13.0, "arrhenius_activation_energy_eV_at_250_C": {"r²SCAN+rVV10": 2.54, "rev-vdW-DF2": 2.44, "optB88-vdW": 2.44}, "log10_rate_constant_per_second": {"r²SCAN+rVV10": [-17.3, -11.6, -7.6], "rev-vdW-DF2": [-16.1, -10.6, -6.8], "optB88-vdW": [-16.1, -10.6, -6.8], "spread": [1.2, 1.0, 0.8]}}, "log10_reverse_rate_constant_per_second": {"r²SCAN+rVV10": [0.2, 2.8, 4.5], "rev-vdW-DF2": [1.0, 3.4, 5.0], "optB88-vdW": [0.8, 3.2, 4.8], "spread": [0.8, 0.6, 0.5]}, "log10_chance_that_a_colliding_molecule_reacts_before_it_leaves": {"r²SCAN+rVV10": [-26.6, -22.5, -19.7], "rev-vdW-DF2": [-26.3, -22.3, -19.5], "optB88-vdW": [-23.0, -19.7, -17.3], "spread": [3.6, 2.8, 2.4]}, "log10_rate_per_site_per_second": {"r²SCAN+rVV10": [-22.4, -18.4, -15.6], "rev-vdW-DF2": [-22.1, -18.2, -15.4], "optB88-vdW": [-18.8, -15.5, -13.2], "spread": [3.6, 2.9, 2.4]}}]}}, "on_the_layer_with_one_molecule_missing": {"the_layer_alone": {"room_above_the_roomiest_site_Å": 3.5, "work_function_eV": 3.16, "dipole_e_Å": -0.66}, "binding": {"value": {"quantity": "adsorption energy of the whole precursor, which is negative where it binds", "eV": {"r²SCAN+rVV10": -1.25, "optB88-vdW": -1.39, "rev-vdW-DF2": -1.04}, "agreement": "The slab's 3 methods with dispersion agree on the sign, and span 0.35 eV, or 28% of r²SCAN+rVV10's value."}, "held_by": "no bond or hydrogen bond, going by distances", "shortest_distances_Å": {"its C to the face's Ti": 2.83}, "height_of_its_Ru_above_the_undisturbed_layer's_highest_heavy_atom_Å": 0.9, "bader_charge_of_the_bound_molecule_e": -0.06, "notes_on_the_results": {"doubts": ["The search met a form of the layer that lies 0.24 eV below the one that it was given, and its energies count from that."]}}, "reactions": [{"sort": "scission of one of its C–H bonds on the face's metal atoms", "equation": "Ru(EtCp)₂ → C₁₄H₁₇Ru* + H*, by C–H scission, on the face's metal atoms", "outcome": "Its products didn't keep their bonds as DFT relaxed them."}, {"sort": "an attack at the S that anchors the inhibitor, with a ligand going to the face's Ti", "equation": "[C₂H₅S₂]* + Ru(EtCp)₂ → EtCp* + [C₂H₅S₂]Ru(EtCp)*"}], "not_searched": ["The clean face's reaction Ru(EtCp)₂ → Ru(EtCp)* + EtCp* wasn't searched here.", "The clean face's reaction Ru(EtCp)₂ → C₁₄H₁₇Ru* + H*, by C–H scission, with the H going to the face's N wasn't searched here."], "rates": {"celsius": [150, 250, 350], "gas_pressure_Pa": 10, "log10_collisions_with_a_site_per_second": [4.2, 4.1, 4.1], "the_whole_molecule": {"vibrations": "estimated", "entropy_of_adsorption_J_per_mol_K_at_250_C_and_1_bar": -198, "desorption": {"log10_prefactor_per_second_at_250_C": 18.2, "arrhenius_activation_energy_eV_at_250_C": {"r²SCAN+rVV10": 1.13, "rev-vdW-DF2": 0.92, "optB88-vdW": 1.28}, "log10_rate_constant_per_second": {"r²SCAN+rVV10": [4.7, 7.3, 9.1], "rev-vdW-DF2": [7.2, 9.4, 10.8], "optB88-vdW": [3.0, 5.9, 7.9], "spread": [4.2, 3.5, 2.9]}}, "log10_share_of_sites_taken_if_it_did_not_react": {"r²SCAN+rVV10": [-0.7, -3.2, -5.0], "rev-vdW-DF2": [-3.0, -5.2, -6.7], "optB88-vdW": [0.0, -1.8, -3.8], "spread": [3.0, 3.4, 2.9]}}, "reactions": [{"equation": "[C₂H₅S₂]* + Ru(EtCp)₂ → EtCp* + [C₂H₅S₂]Ru(EtCp)*, where the inhibitor's group is in square brackets", "note": "By r²SCAN+rVV10 at 150 °C its product mostly falls back, so its rate rests on the assumed further step, and would be higher if that is quicker.", "vibrations": "estimated", "over_its_transition_state_from_the_bound_molecule": {"log10_prefactor_per_second_at_250_C": 12.7, "arrhenius_activation_energy_eV_at_250_C": {"r²SCAN+rVV10": 2.23, "rev-vdW-DF2": 2.2, "optB88-vdW": 2.17}, "log10_rate_constant_per_second": {"r²SCAN+rVV10": [-13.9, -8.8, -5.3], "rev-vdW-DF2": [-13.5, -8.5, -5.1], "optB88-vdW": [-13.1, -8.2, -4.8], "spread": [0.8, 0.6, 0.5]}}, "log10_reverse_rate_constant_per_second": {"r²SCAN+rVV10": [2.2, 4.2, 5.6], "rev-vdW-DF2": [2.6, 4.6, 6.0], "optB88-vdW": [2.7, 4.7, 6.0], "spread": [0.5, 0.5, 0.4]}, "log10_rate_of_first_reaching_its_product_per_site_per_second": {"r²SCAN+rVV10": [-14.5, -12.0, -10.3], "rev-vdW-DF2": [-16.5, -13.7, -11.7], "optB88-vdW": [-13.1, -10.0, -8.6], "spread": [3.4, 3.7, 3.1]}, "log10_rate_per_site_per_second": {"r²SCAN+rVV10": [-16.7, -16.2, -15.9], "rev-vdW-DF2": [-19.2, -18.3, -17.7], "optB88-vdW": [-15.8, -14.6, -14.6], "spread": [3.4, 3.7, 3.1]}}]}}, "run_times": ["annealing of the layer with the learned potential PET-MAD and D3(BJ), 2 runs (205 to 214 atoms): 742 to 1,676 s each on 16 vCPUs (Intel Xeon).", "search for the precursor's poses on the layer with the learned potential PET-MAD and D3(BJ), 2 runs (238 to 247 atoms): 650 to 944 s each on 16 vCPUs (Intel Xeon).", "search for the precursor's reaction in the layer with the learned potential PET-MAD and D3(BJ), 4 runs (238 to 247 atoms): 2,424 to 5,031 s each on 16 vCPUs (AMD EPYC, Intel Xeon).", "r²SCAN+rVV10 relaxation of a molecule in the DFT code, with the learned potential PET-MAD choosing the steps (33 atoms): 253 s on 16 vCPUs (AMD EPYC).", "r²SCAN+rVV10 single point of a molecule in the DFT code, with a search for lower electronic states (33 atoms): 33 s on 16 vCPUs (AMD EPYC).", "r²SCAN+rVV10 relaxation, with the learned potential PET-MAD choosing the steps, 8 runs (238 to 247 atoms): 228 to 1,132 s each on 32 vCPUs (AMD EPYC, Intel Xeon).", "anneals by molecular dynamics, and relaxations with a learned potential, and not DFT, 4 runs (238 to 247 atoms): 156 to 201 s each on one shared H100.", "r²SCAN+rVV10 relaxation, with the learned potential PET-MAD choosing the steps, 7 runs (205 to 230 atoms): 96 to 2,157 s each on 16 vCPUs (AMD EPYC, Intel Xeon).", "a run of the DFT code that needed more memory, 3 runs (205 to 230 atoms): 1,351 to 3,272 s each on 16 vCPUs (AMD EPYC, Intel Xeon).", "r²SCAN+rVV10 single point, with a search for lower electronic states, 9 runs (205 to 247 atoms): 547 to 1,488 s each on 32 vCPUs (AMD EPYC, Intel Xeon).", "r²SCAN+rVV10 search for a saddle in the DFT code, with the learned potential PET-MAD choosing the steps, 3 runs (238 to 247 atoms): 837 to 2,580 s each on 32 vCPUs (AMD EPYC, Intel Xeon).", "r²SCAN+rVV10 relaxation of a molecule in the DFT code, with the learned potential PET-MAD choosing the steps (17 atoms): 179 s on 8 vCPUs (Intel Xeon).", "r²SCAN+rVV10 single point of a molecule in the DFT code, with a search for lower electronic states (17 atoms): 286 s on 8 vCPUs (Intel Xeon).", "rev-vdW-DF2 single point, with a search for lower electronic states, 3 runs (205 to 230 atoms): 653 to 806 s each on 16 vCPUs (Intel Xeon).", "optB88-vdW single point, with a search for lower electronic states, 3 runs (205 to 230 atoms): 744 to 2,493 s each on 16 vCPUs (AMD EPYC, Intel Xeon).", "rev-vdW-DF2 single point of a molecule in the DFT code, with a search for lower electronic states (33 atoms): 31 s on 16 vCPUs (Intel Xeon).", "optB88-vdW single point of a molecule in the DFT code, with a search for lower electronic states (33 atoms): 23 s on 16 vCPUs (AMD EPYC).", "rev-vdW-DF2 single point, with a search for lower electronic states, 6 runs (238 to 247 atoms): 237 to 664 s each on 32 vCPUs (AMD EPYC, Intel Xeon).", "optB88-vdW single point, with a search for lower electronic states, 6 runs (238 to 247 atoms): 204 to 415 s each on 32 vCPUs (AMD EPYC).", "rev-vdW-DF2 single point of a molecule in the DFT code, with a search for lower electronic states (17 atoms): 34 s on 8 vCPUs (Intel Xeon).", "optB88-vdW single point of a molecule in the DFT code, with a search for lower electronic states (17 atoms): 35 s on 8 vCPUs (Intel Xeon)."]}